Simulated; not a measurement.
{"formula": "ZrPd3", "space_group": "P6_3/mmc", "property": "electric field gradients and quadrupole couplings", "method": {"name": "r²SCAN", "program": "our DFT code", "known_error": "In our tests on 74 crystals, 83 quadrupole couplings of various elements lay typically 10% from the measured ones, and within 25% four times in five, though small ones can be far off."}, "notes": ["The gradients are for atoms at rest. Vzz is the tensor's principal value of largest size. A coupling is the size of eQVzz/h, for the isotope's tabulated quadrupole moment Q (Stone, IAEA, INDC(NDS)-0833, 2021). A site's number counts its element's sites in the structure's order."], "caution": "Some of these results are doubtful; see the notes after them.", "values": {"sites": {"Zr1": {"Vzz_1e21_V_per_m2": -4.48, "asymmetry": 0.0, "isotope": "91Zr", "quadrupole_coupling_size_MHz": 19.1, "highest_NQR_line_MHz": 5.72}, "Zr2": {"Vzz_1e21_V_per_m2": -0.1, "asymmetry": 0.0, "isotope": "91Zr", "quadrupole_coupling_size_MHz": 0.428, "highest_NQR_line_MHz": 0.128}, "Pd1": {"Vzz_1e21_V_per_m2": -10.5, "asymmetry": 0.18, "Vzz_axis": "at 47° to its shortest bond (to Pd)", "isotope": "105Pd", "quadrupole_coupling_size_MHz": 168, "highest_NQR_line_MHz": 50.1}, "Pd2": {"Vzz_1e21_V_per_m2": 7.54, "asymmetry": 0.17, "Vzz_axis": "at right angles to c (towards a neighbouring Zr)", "isotope": "105Pd", "quadrupole_coupling_size_MHz": 120, "highest_NQR_line_MHz": 35.9}}}, "structure": {"cell": {"a": 5.643, "c": 9.282}, "sites": [["Zr", "2a", 0, 0, 0], ["Zr", "2c", "1/3", "2/3", 0.25], ["Pd", "6g", 0.5, 0, 0], ["Pd", "6h", 0.8304, 0.6608, 0.25]], "relaxed_in": "r²SCAN", "starting_structure": "a measured one from the Crystallography Open Database"}, "ground_state": {"method": "r²SCAN", "program": "our DFT code", "energy_above_hull_meV_per_atom": 0, "magnetic_order": "none"}, "notes_on_the_results": {"notes": ["By Löwdin's projections, Pd1's d orbitals hold 9.30 electrons, and dxy + dx²−y² − (dxz + dyz)/2 − dz² is −0.05, with z along the axis of Vzz; Pd2's d orbitals hold 9.28 electrons, and dxy + dx²−y² − (dxz + dyz)/2 − dz² is +0.04, with z along the axis of Vzz. These counts move charge from anions to cations, so they compare only between sites with like neighbours, and to about 0.03 electron. A positive imbalance makes Vzz more positive, but uneven p orbitals, which aren't counted, often outweigh it.", "The gradient at Pd1 and Pd2 is what is left of large parts that cancel. In our repeats of gradients over 0.3 × 10²¹ V/m² that passed our other checks, our DFT code's and VASP's sizes differed by over a quarter at 3 of 36 sites of Pd and 12 of 55 of Pt.", "At Zr1 and Zr2, a coarser mesh of k-points may change the gradient by up to a quarter, or by 0.04 × 10²¹ V/m² where it is small."]}, "run_times": {"this_property": ["Our DFT code, r²SCAN single point with electric field gradients (16 atoms, 847 k-points): 10 s on 16 vCPUs (AMD EPYC).", "Our DFT code, r²SCAN single point with electric field gradients (16 atoms, 486 k-points): 28 s on 4 vCPUs (AMD EPYC).", "Our DFT code, r²SCAN single point (16 atoms, 486 k-points): 32 s on 4 vCPUs (AMD EPYC).", "Together these used 6.7 vCPU-minutes."]}}